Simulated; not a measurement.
{"formula": "Tl2MnF5·H2O", "space_group": "Cmcm", "property": "orbital make-up of the electronic states", "method": {"name": "r²SCAN+U+rVV10 (U = 1.7 eV on Mn), with Löwdin's projections of the states", "program": "our DFT code", "known_error": "In our tests on eleven compounds of Cr to Ni, VASP's U, which acts on other orbitals than our DFT code's, gave the d states 1 to 9 points more of the valence edge, in one made the lowest empty state another band's, and moved the d states' centre up by up to 0.4 eV and the anion's p down by up to 0.6 in the five where those were compared, while another choice of orbitals often changes a share by 10 to 60% of itself."}, "notes": ["Our DFT code projects the states on free atoms' orbitals, made orthogonal by Löwdin's method, and our own script averages over energy, so counts and shares are approximate.", "A shell's centre is the mean energy of the middle 80% of its filled states, over all its element's atoms, and its marks are the means around their 10% and 90% points. Its count includes its share of the bonds, so a formally empty shell has one too.", "What a shell has below the lowest energy that is counted, as in the 2s bands of N, O and F, is left out, so its count can be short.", "Energies are from the valence-band top, and states are counted down to −12 eV, or −17 for Tl 6s. A shell may have gaps between its marks, so its centre is a mean and needn't be a level. Weight in a distant band can pull a mark far out, and the centre too.", "The U lowers the filled states of the shell that it acts on and raises the empty ones, so these figures depend on its size.", "The shares of the highest filled and the lowest empty state are means over any states that are degenerate with them. Those within 0.3 eV can differ, since a flatter band nearby can outweigh that state.", "The rest of the states lies in shells that aren't named, such as most elements' outer s, or in no orbital, as between the atoms. Most metals' empty p shells aren't projected on, so their neighbours' counts and shares take in part of that weight.", "These states are calculated without spin–orbit coupling, which would split Tl 6p.", "The remaining notes are on the crystal's structure and ground state.", "In our tests on five chlorides and bromides, the gap in r²SCAN with a U was up to 1.5 eV too narrow. We have tested no fluoride, whose gap may be several eV too narrow.", "r²SCAN+U+rVV10 can choose the wrong magnetic order, or give one to a crystal that really has none."], "caution": "The crystal's structure or ground state is in some doubt; see the notes after the results.", "structure": {"cell": {"a": 9.336, "b": 7.719, "c": 8.394}, "sites": [["Tl", "8g", 0.2112, 0.293, 0.25], ["Mn", "4a", 0, 0, 0], ["O", "4c", 0, 0.5426, 0.25], ["H", "8f", 0, 0.3816, 0.6565], ["F", "4c", 0, -0.0048, 0.25], ["F", "8e", 0.1988, 0, 0], ["F", "8f", 0, 0.243, 0.005]], "relaxed_in": "r²SCAN+U+rVV10 (U = 1.7 eV on Mn)", "starting_structure": "a calculated one from the Materials Project"}, "values": {"filled_shells": {"Tl 6s": {"electrons_per_atom": 1.9, "centre_eV": -2.24, "lower_mark_eV": -5.3, "upper_mark_eV": -0.6}, "Tl 6p": {"electrons_per_atom": 0.5, "centre_eV": -3.56, "lower_mark_eV": -5.3, "upper_mark_eV": -1.3}, "Mn 3d": {"electrons_per_atom": 4.8, "centre_eV": -3.46, "lower_mark_eV": -5.7, "upper_mark_eV": -0.5}, "O 2p": {"electrons_per_atom": 5.0, "centre_eV": -4.13, "lower_mark_eV": -7.6, "upper_mark_eV": -1.3}, "H 1s": {"electrons_per_atom": 0.3, "centre_eV": -7.22, "lower_mark_eV": -7.7, "upper_mark_eV": -4.5}, "F 2p": {"electrons_per_atom": 5.6, "centre_eV": -3.58, "lower_mark_eV": -5.3, "upper_mark_eV": -2.0}}, "shares_within_0.3_eV_of_the_valence_band_top_percent": {"Mn 3d": 52, "F 2p": 36, "Tl 6s": 5, "O 2p": 3, "the rest": 4}, "shares_within_0.3_eV_of_the_conduction_band_bottom_percent": {"Mn 3d": 63, "F 2p": 31, "Tl 6p": 1, "the rest": 4}, "shares_of_the_highest_filled_state_percent": {"Mn 3d": 55, "F 2p": 42, "the rest": 3}, "shares_of_the_lowest_empty_state_percent": {"Mn 3d": 62, "F 2p": 27, "Tl 6p": 5, "Tl 6s": 1, "H 1s": 1, "the rest": 5}}, "ground_state": {"method": "r²SCAN+U+rVV10", "program": "our DFT code", "energy_above_hull_meV_per_atom": 0, "magnetic_order": "antiferromagnetic"}, "notes_on_the_results": {"notes": ["The remaining notes are on the crystal's structure and ground state.", "The electrons with a U may settle in several states, and this is the lowest that a search found in this cell."]}, "run_times": {"this_property": ["Our DFT code, r²SCAN+U+rVV10 single point with density of states (22 atoms, 75 k-points, 700-point k-mesh for the density of states, spin-polarised): 76 s on 16 vCPUs (AMD EPYC)."]}}